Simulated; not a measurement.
{"formula": "HfZrO4", "space_group": "Cmmm", "property": "a dopant's or impurity's charge states, levels and formation energy", "of": {"defect": "Gd on Zr's site"}, "series": ["Guests on Zr's site in HfZrO4 (Cmmm)", "Gd on Zr's site in different crystals"], "results": {"r²SCAN": {"method": {"name": "r²SCAN supercell at one k-point, searched from several starting structures in PBEsol, corrected for its size, and set against HSE06's band edges, with the energies of the states that are stable or nearly so from a larger supercell of 144 atoms, with the 4f electrons of Gd held in the core, as many as Gd³⁺ has", "program": "VASP 6.6.1 for the supercells and the alignment of the band edges, and our DFT code for the host's permittivities, gap in HSE06 and competing phases, with our own scripts for the search, the relaxations and the size correction", "known_error": "As it's run here, 23 levels of single acceptors were 0.20 eV from measured ones on average, or 48% of their mean depth, and mostly too deep. It gave no value for 1 more, which may be the harder ones. The tests of the method as it's run here weren't blind: the calculation, and our rules for which values count, were refined after results on those cases had been seen, though nothing was fitted to them. With earlier builds and no larger supercell, a blind test missed our pass mark on 15 acceptors, whose depths were 0.20 eV from measured ones on average (75% of the mean depth), and mostly too large. Any level at which the 4f shell of Gd gains or loses an electron is missing, and so is any charge that needs one. Localised holes have come out as much as 0.8 eV too deep, which for Zn in Ga₂O₃ was 108% of the measured depth. Formation energies were checked only for 8 interstitial 3d metals in Si, and were 0.43 eV (16%) from measured ones on average, and mostly too low.", "formation_energies": "They are VASP's, all raised by 0.38 eV, which is our DFT code's difference from it on single points at a charge of −1, each with its own elements. That is because VASP's PAW files here are lighter. The codes' difference can change with the guest's valence and bonds, so at another charge most of that shift may not apply."}, "values": {"host_band_gap_in_HSE06_eV": 5.3, "stable_charges": [1, 0, -1], "transition_levels": [{"charges": "+1/0", "above_valence_band_eV": null, "below_conduction_band_eV": null}, {"charges": "0/-1", "rests_on": "the carrier's orbital in the distorted cell without it, which avoids self-interaction", "above_valence_band_eV": 0.54, "below_conduction_band_eV": 4.76, "kind": "hole localised at the defect"}], "formation_energy_with_fermi_level_at_valence_band_top_eV": {"+1": 2.33, "0": 2.34, "-1": 2.88}, "formation_energy_with_fermi_level_in_mid_gap_eV": 0.23, "growth_for_these_energies": {"favours_the_defect": "most", "chemical_potentials_from_elements_at_0_K_eV": {"Gd": -8.05, "Zr": -9.04}, "in_equilibrium_with": ["the phases into which the crystal would decompose, in its place", "O₂ gas at 1000 K and 1 bar", "solid ZrO₂ from the Materials Project", "solid HfO₂ from the Materials Project", "solid Gd₂Hf₄O₁₁ (structure from our own calculations)"]}, "unpaired_electrons_outside_4f_shells": {"+1": 0, "0": 1, "-1": 0}, "capture_of_a_carrier": {"charge_before": 0, "captures": "electron", "zero_phonon_line_eV": 4.76, "relaxation_energy_eV": 1.22, "mean_phonon_energy_meV": 49, "huang_rhys_factor": 24.7, "classical_barrier_to_nonradiative_capture_eV": 2.55, "emission_peak_if_radiative_eV": 3.53, "emission_width_at_300_K_eV": 0.67}, "further_charges_may_be_stable": true}, "bader_charges": {"method": "Bader's partition of r²SCAN's density in our DFT code, on VASP's structures and spins, in units of e. They are usually much smaller than formal charges.", "by_the_cell's_charge": {"+1": {"guest": 2.21, "atom_that_it_replaces": 2.72, "nearest_neighbours": [{"element": "O", "count": 5, "mean_charge": -1.36, "in_the_perfect_crystal": -1.36}]}, "−1": {"guest": 2.22, "atom_that_it_replaces": 2.72, "nearest_neighbours": [{"element": "O", "count": 6, "mean_charge": -1.36, "in_the_perfect_crystal": -1.36}]}}}, "second_code": {"method": "Our DFT code repeated the stable states in r²SCAN as single points on VASP's structures and spins, with its own PAW files and its own energies of the elements. It then searched each for a lower electronic state, with the spin free and the atoms held. The structures, the band edges, any change in a larger supercell and any hydrogen-like estimate are taken from the first calculation, so those aren't checked. For a localised carrier only the closed shell at its structure was repeated, since its energy is taken from that.", "levels_above_valence_band": {"(0/−1)": {"VASP_eV": 0.54, "dft_eV": 0.56, "difference_as_percent_of_the_gap": 0.2}}, "formation_energy_from_the_elements_in_mid_gap": {"VASP_eV": 0.85, "dft_eV": 1.23, "difference_as_percent": 44.3}, "search_by_charge": {"+1": "It found no state more than 0.05 eV lower.", "−1": "It found no state more than 0.05 eV lower."}}}, "HSE06": {"method": {"name": "HSE06 supercell at one k-point, with the atoms relaxed from where r²SCAN left them after a search in PBEsol, and corrected for its size, with r²SCAN's changes of energy in a larger supercell of 144 atoms, with the 4f electrons of Gd held in the core, as many as Gd³⁺ has", "program": "Our DFT code, after the semilocal runs in VASP 6.6.1, with our own scripts for the search, the relaxations and the size correction", "known_error": "As it's run here, 22 levels of single acceptors were 0.12 eV from measured ones on average, or 29% of their mean depth. It gave no value for 2 more, which may be the harder ones. The tests of the method as it's run here weren't blind: the calculation, and our rules for which values count, were refined after results on those cases had been seen, though nothing was fitted to them. Any level at which the 4f shell of Gd gains or loses an electron is missing, and so is any charge that needs one. It usually binds a localised hole less deeply than the study in r²SCAN does."}, "values": {"host_band_gap_eV": 5.36, "stable_charges": [1, -1], "transition_levels": [{"charges": "+1/-1", "above_valence_band_eV": 0.44, "below_conduction_band_eV": 4.92}], "further_charges_may_be_stable": true}}, "DD-RSH-CAM": {"method": {"name": "DD-RSH-CAM supercell at one k-point, with the atoms relaxed from where r²SCAN left them after a search in PBEsol, and corrected for its size, with r²SCAN's changes of energy in a larger supercell of 144 atoms, with the 4f electrons of Gd held in the core, as many as Gd³⁺ has", "program": "Our DFT code, after the semilocal runs in VASP 6.6.1, with our own scripts for the search, the relaxations and the size correction", "known_error": "As it's run here, 20 levels of single acceptors were 0.53 eV from measured ones on average, or 122% of their mean depth, and mostly too deep. We count that as a miss. It gave no value for 4 more, which may be the harder ones. The tests of the method as it's run here weren't blind: the calculation, and our rules for which values count, were refined after results on those cases had been seen, though nothing was fitted to them. Any level at which the 4f shell of Gd gains or loses an electron is missing, and so is any charge that needs one. Localised holes have come out over 1 eV too deep, which for Li in MgO is over 150% of the measured depth."}, "values": {"host_band_gap_eV": 6.52, "stable_charges": [1, 0, -1], "transition_levels": [{"charges": "+1/0", "above_valence_band_eV": 1.09, "below_conduction_band_eV": 5.43}, {"charges": "0/-1", "above_valence_band_eV": 1.3, "below_conduction_band_eV": 5.22}], "capture_of_a_carrier": {"charge_before": 0, "captures": "electron", "zero_phonon_line_eV": 5.22, "relaxation_energy_eV": 1.54, "mean_phonon_energy_meV": 47, "huang_rhys_factor": 32.6, "classical_barrier_to_nonradiative_capture_eV": 2.19, "emission_peak_if_radiative_eV": 3.67, "emission_width_at_300_K_eV": 0.75}, "further_charges_may_be_stable": true}}}, "formation_energy_from_the_elements_in_mid_gap": {"about": "The guest comes from its element at 0 K, and any atom that it replaces returns to its own, so no compound limits their chemical potentials. The Fermi level is in the middle of HSE06's gap, and each method has its own lowest charge there. The elements have r²SCAN's structures and magnetic orders in each method, but for weak moments and moves worth under 0.05 eV, and any change that r²SCAN found in a larger supercell is added in each. Unless it's noted otherwise, the r²SCAN and rev-vdW-DF2 values are VASP's, shifted by our DFT code's difference from it on single points in r²SCAN. The HSE06 value comes from the same code and supercells as its levels, with no dispersion forces. The rev-vdW-DF2 value comes from single points in VASP on r²SCAN's structures and spins, at each charge within 0.5 eV of the lowest in r²SCAN. HSE06's and rev-vdW-DF2's formation energies haven't been checked against measurements. HSE06's value rests on elemental Zr, and a hybrid is poorly suited to a metal with partly filled d bands. The shift of VASP's values is 0.38 eV upwards. The 4f electrons of Gd are held in the core, in the metal too, which may move all these values alike by some tenths of an eV.", "r²SCAN": {"program": "VASP, shifted towards our DFT code", "charge": -1, "energy_eV": 1.23}, "HSE06": {"program": "our DFT code", "charge": -1, "energy_eV": 1.27, "by_charge_with_fermi_level_at_valence_band_top_eV": {"+1": 3.07, "−1": 3.95}}, "rev-vdW-DF2": {"program": "VASP, shifted towards our DFT code", "charge": -1, "energy_eV": 1.19}, "agreement": {"on_the_sign": "they agree", "spread_eV": 0.08, "spread_as_percent_of_the_mean_size": 7}}, "explaining_quantities": {"about": "These are for the first supercell, and the charges that came out stable, except those whose energy is only an estimate. Each functional relaxes from the last one's structure, and stops once it's predicted to gain under 8 meV more (16 in r²SCAN, after its first step), so distances may be a few hundredths of an Å off its own minimum, or still the last one's. One k-point can split bonds that should be equal, by as much as 6% for a soft centre in a narrow gap, and so a splitting of that size doesn't show a real distortion. A guest's move off its site may be false too. Orbitals are Kohn–Sham ones at the supercell's one k-point, which misses the band edges, and count from that functional's own valence-band top with no correction for the cell's charge, so they aren't transition levels. The nearest atoms needn't all be bonded.", "host_band_edges_on_r²SCAN's_structure_with_the_mean_potentials_aligned": {"r²SCAN": {"valence_band_top_eV": 0.0, "conduction_band_bottom_eV": 4.17}, "HSE06": {"valence_band_top_eV": -0.7, "conduction_band_bottom_eV": 4.59}}, "host_static_permittivity_in_r²SCAN_principal_values": [27.3, 30.3, 32.2], "r²SCAN": {"moments_and_shares": "within VASP's atomic spheres", "nearest_atoms_of_the_replaced_atom_Å": {"O": [2.11, 2.11, 2.11, 2.11, 2.11, 2.11]}, "by_charge": {"+1": {"no_atom_moved_in_this_functional": true, "nearest_atoms_Å": {"O": [2.16, 2.2, 2.22, 2.23, 2.24, 2.93]}, "guest_off_its_site_Å": 0.07, "largest_move_of_a_host_atom_Å": 0.96, "the_cell's_moment_μB": 0, "highest_filled_orbital": {"eV": -0.13, "percent_on_the_guest": 0}, "lowest_empty_orbital": {"eV": 3.06, "percent_on_the_guest": 7}}, "0": {"nearest_atoms_Å": {"O": [2.2, 2.22, 2.22, 2.23, 2.27, 2.37]}, "guest_off_its_site_Å": 0.14, "largest_move_of_a_host_atom_Å": 0.19, "percent_of_the_trapped_carrier_on_the_guest": 1}, "-1": {"no_atom_moved_in_this_functional": true, "nearest_atoms_Å": {"O": [2.22, 2.23, 2.25, 2.25, 2.25, 2.26]}, "guest_off_its_site_Å": 0.01, "largest_move_of_a_host_atom_Å": 0.16, "the_cell's_moment_μB": 0, "highest_filled_orbital": {"eV": -0.14, "percent_on_the_guest": 0}, "lowest_empty_orbital": {"eV": 4.38, "percent_on_the_guest": 0}}}}, "HSE06": {"moments_and_shares": "Hirshfeld's and Voronoi's, in our DFT code", "nearest_atoms_of_the_replaced_atom_Å": {"O": [2.1, 2.1, 2.1, 2.1, 2.11, 2.11]}, "by_charge": {"+1": {"nearest_atoms_Å": {"O": [2.21, 2.23, 2.23, 2.24, 2.9]}, "guest_off_its_site_Å": 0.08, "largest_move_of_a_host_atom_Å": 0.97, "the_cell's_moment_μB": 0, "highest_filled_orbital": {"eV": -0.13, "percent_on_the_guest": 0}, "lowest_empty_orbital": {"eV": 4.92, "percent_on_the_guest": 6}}, "-1": {"nearest_atoms_Å": {"O": [2.24, 2.24, 2.27, 2.27, 2.27, 2.27]}, "guest_off_its_site_Å": 0.01, "largest_move_of_a_host_atom_Å": 0.18, "the_cell's_moment_μB": 0, "highest_filled_orbital": {"eV": -0.16, "percent_on_the_guest": 0}, "lowest_empty_orbital": {"eV": 5.53, "percent_on_the_guest": 1}}}}, "DD-RSH-CAM": {"moments_and_shares": "Hirshfeld's and Voronoi's, in our DFT code", "nearest_atoms_of_the_replaced_atom_Å": {"O": [2.09, 2.09, 2.09, 2.09, 2.11, 2.11]}, "by_charge": {"+1": {"nearest_atoms_Å": {"O": [2.17, 2.22, 2.23, 2.24, 2.24, 2.97]}, "guest_off_its_site_Å": 0.04, "largest_move_of_a_host_atom_Å": 0.99, "the_cell's_moment_μB": 0, "highest_filled_orbital": {"eV": -0.14, "percent_on_the_guest": 0}, "lowest_empty_orbital": {"eV": 6.23, "percent_on_the_guest": 7}}, "0": {"nearest_atoms_Å": {"O": [2.2, 2.24, 2.24, 2.24, 2.3, 2.41]}, "guest_off_its_site_Å": 0.17, "largest_move_of_a_host_atom_Å": 0.23, "the_cell's_moment_μB": 1, "moment_on_the_guest_μB": 0.01, "highest_filled_orbital": {"eV": -0.17, "percent_on_the_guest": 0}, "lowest_empty_orbital": {"eV": 3.26, "percent_on_the_guest": 1}}, "-1": {"nearest_atoms_Å": {"O": [2.25, 2.24, 2.27, 2.27, 2.27, 2.27]}, "guest_off_its_site_Å": 0.0, "largest_move_of_a_host_atom_Å": 0.18, "the_cell's_moment_μB": 0, "highest_filled_orbital": {"eV": -0.16, "percent_on_the_guest": 0}, "lowest_empty_orbital": {"eV": 6.69, "percent_on_the_guest": 1}}}}}, "structure": {"host": {"relaxed_in": "r²SCAN", "relaxed_by": "our DFT code", "cell": {"a": 6.855, "b": 6.871, "c": 3.238}, "sites": [["Hf", "2a", 0, 0, 0], ["Zr", "2c", 0.5, 0, 0.5], ["O", "4g", 0.3043, 0, 0], ["O", "4j", 0, 0.1935, 0.5]], "starting_structure": "a calculated one from the Materials Project"}, "defect_in_r²SCAN": {"supercell_vectors_Å": [[6.855, -6.871, 0.0], [-6.855, -6.871, 0.0], [0.0, 0.0, -9.715]], "the_16_nearest_atoms_from_the_guest_by_charge_Å": {"+1": [["O", 1.4, -0.04, 1.64], ["O", 0.03, 2.2, -0.03], ["O", -1.38, -0.02, 1.74], ["O", 0.01, -2.23, -0.03], ["O", 1.37, -0.04, -1.77], ["O", -1.78, 0.49, -2.27], ["Zr", 0.03, -0.02, 3.19], ["Zr", 0.13, 0.01, -3.38], ["O", -3.29, -1.41, 0.05], ["O", -3.38, 1.21, -0.04], ["O", 3.45, 1.23, 0.0], ["O", 3.43, -1.4, -0.03], ["Hf", 3.41, -0.05, -1.62], ["Hf", -3.41, 0.0, 1.64], ["Hf", 0.05, 3.44, 1.6], ["Hf", 3.44, -0.13, 1.62]], "0": [["O", -1.3, 0.0, 1.77], ["O", 0.16, -2.22, -0.03], ["O", 0.16, 2.22, -0.03], ["O", -1.3, 0.0, -1.81], ["O", 1.51, 0.0, 1.69], ["O", 1.54, 0.0, -1.79], ["Zr", 0.16, 0.0, 3.2], ["Zr", 0.0, 0.0, -3.36], ["O", -3.27, 1.31, -0.02], ["O", -3.27, -1.31, -0.02], ["Hf", -3.32, 0.0, 1.62], ["Hf", -3.33, 0.0, -1.65], ["O", 3.53, -1.32, -0.04], ["O", 3.53, 1.32, -0.04], ["Hf", 0.14, -3.45, 1.6], ["Hf", 0.14, 3.45, 1.6]], "-1": [["O", 0.01, -2.22, 0.0], ["O", 0.0, 2.23, 0.0], ["O", -1.4, -0.02, -1.76], ["O", -1.4, -0.01, 1.76], ["O", 1.41, 0.0, -1.76], ["O", 1.41, 0.0, 1.76], ["Zr", 0.01, 0.0, -3.25], ["Zr", 0.01, 0.0, 3.25], ["O", -3.4, 1.32, 0.0], ["O", -3.4, -1.32, 0.0], ["O", 3.41, -1.32, 0.0], ["O", 3.42, 1.32, 0.0], ["Hf", -3.42, -0.01, -1.63], ["Hf", -3.42, 0.0, 1.63], ["Hf", 3.43, -0.01, -1.63], ["Hf", 3.43, 0.0, 1.63]]}}}, "notes": {"on all the methods": ["Charges from +1 to −1 were calculated, in a supercell of 72 atoms whose images lie 9.7 Å apart. There, at one mean-value k-point, away from Γ, VASP relaxed 44 defect structures with PBEsol, and then, with r²SCAN, the best at each charge that the defect held. A relaxation stops, often at its first step in the second functional, once it is predicted to gain under 4 meV more in the first or 8 meV in the second (16 after its first step), and that gain is counted. One that runs out of steps may have up to 50 meV left. The size correction (after Kumagai and Oba) uses a static permittivity of 27 to 32 by axis. Of the structures in PBEsol, 16 began from random distortions, at charges of +1 and −1, and eleven of these came to no usable end. Where PBEsol left other forms near the best there, the lowest few were relaxed in r²SCAN too. Next, one in PBEsol began from the best structure of a nearby charge. Last, at +1, twelve in PBEsol began with two of the host's O atoms joined, which led to a lower state at a charge of +1. That stage, with its finds carried to nearby charges, lowered the first supercell's own state by 0.18 eV at +1.", "The 4f electrons of Gd are held in the core, so any band edge, level or trapping that they would bring is left out.", "The search didn't go past a charge of +1, at which two O are bonded to each other. Such a state can often take a further hole, so a higher charge may be stable.", "This Gd has no valence electron left to give once the defect's charge is −1, so at +1 the further holes are on the host's atoms.", "Only the nearest neighbours are listed, so longer bonds may be left out.", "Every value leaves out spin–orbit coupling, which in r²SCAN hardly changes the host's gap.", "The host was relaxed with its symmetry kept. On a coarser k-mesh that both codes took, VASP's gap with the supercell's PAW files differs from our DFT code's in HSE06 by −0.014 eV (−0.3%), and in DD-RSH-CAM by −0.007 eV (−0.1%).", "DD-RSH-CAM's share of exact exchange comes from the electronic permittivity in r²SCAN, and wasn't made self-consistent. Fitted to the screening in the random-phase approximation on r²SCAN's bands, its inverse range is 1.44 Å⁻¹.", "The search can still miss a lower structure. In 91 settled defects of a random sample, twelve further random starting structures at each charge that they held lowered the least energy at some Fermi level by over 0.1 eV in 11, in r²SCAN's first supercell. The median of those falls was 0.4 eV (17% of the gap), and the largest 1.9 eV. Counting unstable charges too, 27 of 424 states fell by over 0.1 eV. This record's values include no such further random structures.", "At a charge of +1, the search's last stage replaced its earlier state, for a gain of under 0.5 eV. That earlier state could still be the lower in a larger supercell or a hybrid.", "To scale any error here, 0.1 eV is 1.9% of this crystal's gap in HSE06. The tests and other runs of ours that the methods' notes cite mostly used earlier builds of the programs."], "on r²SCAN": ["Aligned by the mean electrostatic potential, HSE06's valence-band top lies 0.70 eV below r²SCAN's, and its conduction-band bottom 0.42 eV above r²SCAN's, whose gap is 4.17 eV with the supercell's settings. Unless it is said below, a deep level stays put while those edges move, so its depth changes by that edge's shift.", "With r²SCAN, VASP also relaxed the states that are stable or nearly so in a larger supercell, of 144 atoms whose images lie 13.7 Å apart, and corrected them likewise. That changed their energies by −0.04 eV at +1, −0.06 eV at 0 with the hole trapped and −0.01 eV at −1. The results include those changes, while the structures and the relaxation that follows a capture are the first cell's. Any other charge takes the change of the nearest one that was repeated without a trapped carrier. Counting from the valence-band top, the first cell alone gave (+1/0) unsettled at 0.03 eV; (0/−1) at 0.49 eV.", "The level (+1/0) isn't settled, since if the localised hole comes out too deep, it comes out too near the valence band. The crossing (+1/−1) doesn't depend on that, and lies 0.28 eV above the valence-band top. At the level (0/−1) the hole is localised on a single O (one with 1 Gd, 1 Hf and 1 Zr neighbours). Its energy is taken from the orbital that it empties, in the distorted cell with that orbital filled, since r²SCAN would spread it out, and moves with the valence-band top from r²SCAN to HSE06.", "At a charge of −1, it has 6 O at 2.22 to 2.26 Å, where Zr had 6 O at 2.10 Å. At a charge of +1, it has 5 O at 2.16 to 2.24 Å, where Zr had 6 O at 2.10 Å (of which 1 O is now 2.93 Å away), and one O atom has moved 1.0 Å away from the defect's site, and two O have formed a bond of 1.51 Å. At a charge of 0 the defect has the localised hole. 72% of its orbital is on one O. The O's bond to Hf, of 2.02 Å, lengthens by 0.13 Å, its bond to Zr, of 2.05 Å, lengthens by 0.15 Å, and its bond to Gd, of 2.25 Å, lengthens by 0.11 Å.", "These energies put the crystal 53 meV per atom above its competing phases of other formulas, so it is taken as level with them, which narrows the chemical potentials' range or fixes them.", "At a charge of 0 the defect can capture an electron from the conduction-band bottom, which frees 4.76 eV. The atoms then move, by 3.3 amu^½ Å in mass-weighted distance, and give 1.22 eV to phonons, so the emission peaks at 3.53 eV. Of that relaxation, 0.37 eV is the correction for the cell's size, mostly for the ions' polarisation beyond it. The motion and its forces are only those within the cell. By the forces that set off that motion, the phonons' mean energy is 49 meV, and so the Huang–Rhys factor is 25. That makes the band 0.58 eV wide at half its height in the cold, and 0.67 eV at 300 K. The two states' parabolas cross 2.5 eV up, which is the classical barrier to capture without light. Any error in HSE06's gap passes into these energies. Stiff modes rule the phonons' mean energy, so the Huang–Rhys factor is a lower bound. This isn't the light of a transition within Gd's own d or f shells, which wasn't calculated. The electron is taken from its band's edge, though by this method it first traps itself in this crystal, by 0.37 eV, which would lower the zero-phonon line by as much. In our tests of an earlier version of this method in GaN, emission peaks were 0.15 to 0.9 eV too low, or 4 to 26% of its gap.", "By this method a hole also traps itself in the perfect crystal, by 0.34 eV, so no more than the rest of its depth binds it to the defect.", "These numbers aren't settled, and are only for information. Counted from the valence-band top, the runs put the level (+1/0) at 0.01 eV.", "O₂ is taken as no richer than at 1000 K and 1 bar, and all else is at 0 K. With the Fermi level less than 2.41 eV below the conduction-band bottom its energy is below zero, so it would form until it had pushed the Fermi level back. No growth is in equilibrium with so unstable a crystal. ", "The charge 0 is stable by only 0.26 eV, which is within this method's error, so it may not be stable at all. HSE06 often makes so wide a gap too narrow, by a few tenths of an eV or, in the widest, by over 2 eV, so levels may lie further from one edge or both than is given, and one just inside the true gap may be missed. The edges' error also passes into the formation energies of charged states, and of those with a shallow or localised carrier.", "The chemical potentials rest on energies at 0 K in r²SCAN, by our DFT code, of the elements, the host and any competing phases, each relaxed within its symmetry and searched for lower magnetic states in small cells. Those phases were picked from lists of known and predicted crystals by earlier calculations and learned potentials' estimates, so one may have been missed. Unmeasured cells that seem to be only the host with a little of the guest weren't counted.", "The potentials depend on a compound of which our lists have no measured structure. If it isn't really so stable, the defect would usually cost less.", "In our DFT code's runs too the 4f electrons of Gd were held in the core, which can put a potential that is counted from the metal some tenths of an eV off.", "Between the charges +1 and −1 this Gd's Bader charge changes by only 0.01 e, so the carriers that make that difference probably lie mostly on the host's atoms."], "on HSE06": ["Our DFT code then relaxed the perfect cell and three of the defect's structures in HSE06, on the same lattice. The perfect cell's atoms moved by up to 0.01 Å, which gained 0.09 eV, and the defect's structures were given the same moves beforehand. The valence-band top and the gap of 5.36 eV are HSE06's by our DFT code for the crystal's own cell, whose atoms were relaxed likewise, but on a k-mesh and with its symmetry kept. That widened the gap by 0.06 eV.", "At each structure's end our DFT code searched for a lower electronic state, with the net spin free. The atoms were held in that search, so it can miss a state that is lower only once they have moved. For the states that count it found none more than 0.03 eV lower.", "With r²SCAN, VASP also relaxed the states that are stable or nearly so in a larger supercell, of 144 atoms whose images lie 13.7 Å apart, and corrected them likewise. That changed their energies by −0.04 eV at +1, −0.06 eV at 0 and −0.01 eV at −1. HSE06 wasn't run in that cell, and its energies at those charges are given the same changes. Any other charge takes the change of the nearest one that was repeated without a trapped carrier. Where its own hole is spread and not trapped, that state takes the change of the one without it.", "As the Fermi level rises through the gap, the defect's charge goes from +1 to −1. (+1/−1) lies 0.44 eV above the valence-band top and 4.92 eV below the conduction-band bottom. It takes more than one electron at once (negative U), and there the charge 0 lies 0.13 eV higher.", "Counting from the valence-band top, the study from r²SCAN's energies, in HSE06's gap of 5.30 eV on r²SCAN's structure, has (+1/0) unsettled at 0.01 eV; (0/−1) at 0.54 eV. That study's energy at a charge of 0 isn't plain r²SCAN's, whose self-interaction tends to spread a carrier. The trapped hole's energy is taken from its orbital, as calculated in the same structure without that carrier.", "At a charge of −1, it has 6 O at 2.24 to 2.27 Å, where Zr had 6 O at 2.10 Å.", "The defect's own relaxation in HSE06 gained 0.06 eV at +1, 0.02 eV at 0 and 0.02 eV at −1. With self-interaction taken out, the study in r²SCAN traps a hole 0.54 eV from the valence-band top, at a charge of 0. Methods can differ by half an eV or more on such a carrier, even on one structure.", "The following capture's numbers are only for information, and aren't settled, since one of its two states isn't counted as stable. At a charge of 0 the defect can capture an electron from the conduction-band bottom, which frees 5.05 eV. The atoms then move, by 3.7 amu^½ Å in mass-weighted distance, and give 1.37 eV to phonons, so the emission peaks at 3.68 eV. Of that relaxation, 0.36 eV is the correction for the cell's size, mostly for the ions' polarisation beyond it. The motion and its forces are only those within the cell. By the forces that set off that motion, the phonons' mean energy is 48 meV, and so the Huang–Rhys factor is 29. That makes the band 0.60 eV wide at half its height in the cold, and 0.71 eV at 300 K. The two states' parabolas cross 2.5 eV up, which is the classical barrier to capture without light. Any error in HSE06's gap passes into these energies. This capture is at the level (0/−1), 0.31 eV above the valence-band top and 5.05 eV below the conduction-band bottom. That isn't among the levels above, since the state at a charge of 0 misses being stable by 0.13 eV where it comes nearest. In that state, with one unpaired electron and 78% of the atoms' spin on one O, it has 6 O at 2.19 to 2.40 Å, where Zr had 6 O at 2.10 Å.", "HSE06 often makes so wide a gap too narrow, by a few tenths of an eV or, in the widest, by over 2 eV, so levels may lie further from one edge or both than is given, and one just inside the true gap may be missed."], "on DD-RSH-CAM": ["Our DFT code then relaxed the perfect cell and three of the defect's structures in DD-RSH-CAM, on the same lattice. The perfect cell's atoms moved by up to 0.02 Å, which gained 0.13 eV, and the defect's structures were given the same moves beforehand. The valence-band top and the gap of 6.52 eV are DD-RSH-CAM's by our DFT code for the crystal's own cell, whose atoms were relaxed likewise, but on a k-mesh and with its symmetry kept. That widened the gap by 0.09 eV. DD-RSH-CAM's share of exact exchange falls from 100% at short range to 22% at long range, which is the inverse of the crystal's electronic permittivity, and is half way between at 0.3 Å. Where a band edge is made of d levels whose shell isn't full, DD-RSH-CAM's gap can be far too wide: by 1 to 3 eV in the monoxides from MnO to NiO (Liu et al., 2020, J. Phys.: Condens. Matter 32, 015502). In our tests it is 0.7 eV too wide in TiO₂, whose shell is empty, and in LiCoO₂, whose cobalt has no moment, it is 6.5 eV where HSE06 gives 4.2.", "At each structure's end our DFT code searched for a lower electronic state, with the net spin free. The atoms were held in that search, so it can miss a state that is lower only once they have moved. For the states that count it found none more than 0.03 eV lower.", "With r²SCAN, VASP also relaxed the states that are stable or nearly so in a larger supercell, of 144 atoms whose images lie 13.7 Å apart, and corrected them likewise. That changed their energies by −0.04 eV at +1, −0.06 eV at 0 and −0.01 eV at −1. DD-RSH-CAM wasn't run in that cell, and its energies at those charges are given the same changes. Any other charge takes the change of the nearest one that was repeated without a trapped carrier. Where its own hole is spread and not trapped, that state takes the change of the one without it.", "As the Fermi level rises through the gap, the defect's charge goes from +1 to 0, then −1. (+1/0) lies 1.09 eV above the valence-band top and 5.43 eV below the conduction-band bottom. (0/−1) lies 1.30 eV above the valence-band top and 5.22 eV below the conduction-band bottom.", "Counting from the valence-band top, the study from r²SCAN's energies, in HSE06's gap of 5.3 eV, has (+1/0) unsettled at 0.01 eV; (0/−1) at 0.54 eV. That puts (0/−1) 4.76 eV below HSE06's conduction-band bottom. That study's energy at a charge of 0 isn't plain r²SCAN's, whose self-interaction tends to spread a carrier. The trapped hole's energy is taken from its orbital, as calculated in the same structure without that carrier.", "At a charge of −1, it has 6 O at 2.24 to 2.27 Å, where Zr had 6 O at 2.09 Å. At a charge of 0, with one unpaired electron and 86% of the atoms' spin on one O, it has 6 O at 2.20 to 2.41 Å, where Zr had 6 O at 2.09 Å. At a charge of +1, it has 5 O at 2.17 to 2.24 Å, where Zr had 6 O at 2.09 Å (of which 1 O is now 2.97 Å away), and one O atom has moved 1.0 Å away from the defect's site, and two O have formed a bond of 1.46 Å.", "The defect's own relaxation in DD-RSH-CAM gained 0.12 eV at +1, 0.06 eV at 0 and 0.05 eV at −1. With self-interaction taken out, the study in r²SCAN traps a hole 0.54 eV from the valence-band top, at a charge of 0. Methods can differ by half an eV or more on such a carrier, even on one structure.", "At a charge of 0 the defect can capture an electron from the conduction-band bottom, which frees 5.22 eV. The atoms then move, by 4.0 amu^½ Å in mass-weighted distance, and give 1.54 eV to phonons, so the emission peaks at 3.67 eV. Of that relaxation, 0.37 eV is the correction for the cell's size, mostly for the ions' polarisation beyond it. The motion and its forces are only those within the cell. By the forces that set off that motion, the phonons' mean energy is 47 meV, and so the Huang–Rhys factor is 33. That makes the band 0.64 eV wide at half its height in the cold, and 0.75 eV at 300 K. The two states' parabolas cross 2.2 eV up, which is the classical barrier to capture without light. Any error in DD-RSH-CAM's gap passes into these energies. Stiff modes rule the phonons' mean energy, so the Huang–Rhys factor is a lower bound. This isn't the light of a transition within Gd's own d or f shells, which wasn't calculated. This hybrid's light, as it's calculated here, wasn't checked against measurement.", "The charge 0 is stable by only 0.10 eV, which is within this method's error, so it may not be stable at all. In the study in r²SCAN, the last hole at a charge of +1 is bound hardly more deeply, if at all, than one that traps itself in the perfect crystal, which gains 0.34 eV with its self-interaction avoided. So it may belong or pass to the host, and that charge may not be stable.", "The search can miss holes that are trapped on separate anions, and the hybrid was given a further start for them only where its notes say so, on one choice of atoms. So a state with several holes may lie lower than any here, by some tenths of an eV or more, which would move or add levels on the valence band's side."]}, "run_times": ["HSE06 single point, with a search for lower states, in our DFT code, 2 runs (72 atoms): 265 to 493 s each on 8 vCPUs (AMD EPYC, Intel Xeon).", "HSE06 relaxation, with a search for lower states, in our DFT code, 4 runs (72 atoms): 308 to 1,089 s each on 8 vCPUs (AMD EPYC, Intel Xeon).", "HSE06 band edges of the host in our DFT code (6 atoms): 9 s on 16 vCPUs (AMD EPYC).", "HSE06 relaxation of the host's own cell in our DFT code (6 atoms): 38 s on 8 vCPUs (Intel Xeon).", "HSE06 band edges of the host in our DFT code (6 atoms): 15 s on 8 vCPUs (AMD EPYC).", "DD-RSH-CAM single point, with a search for lower states, in our DFT code, 2 runs (72 atoms): 532 to 762 s each on 8 vCPUs (AMD EPYC).", "DD-RSH-CAM relaxation, with a search for lower states, in our DFT code, 4 runs (72 atoms): 475 to 2,872 s each on 8 vCPUs (AMD EPYC, Intel Xeon).", "DD-RSH-CAM band edges of the host in our DFT code (6 atoms): 15 s on 16 vCPUs (AMD EPYC).", "DD-RSH-CAM relaxation of the host's own cell in our DFT code (6 atoms): 37 s on 8 vCPUs (AMD EPYC).", "DD-RSH-CAM band edges of the host in our DFT code (6 atoms): 45 s on 8 vCPUs (Intel Xeon).", "HSE06 single point of a reference in our DFT code, 2 runs (2 atoms): 27 to 41 s each on 8 vCPUs (AMD EPYC).", "r²SCAN single point, with a search for lower states, in our DFT code, 4 runs (72 atoms): 51 to 95 s each on 8 vCPUs (AMD EPYC, Intel Xeon).", "r²SCAN single point of a reference in our DFT code, 2 runs (2 atoms): 6 to 8 s each on 8 vCPUs (AMD EPYC)."]}